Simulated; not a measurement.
{"formula": "Sr2Ni2Zn15", "space_group": "R-3m", "property": "electric field gradients and quadrupole couplings", "method": {"name": "r²SCAN", "program": "our DFT code", "known_error": "In our tests on 74 crystals, 83 quadrupole couplings of various elements lay typically 10% from the measured ones, and within 25% four times in five, though small ones can be far off."}, "notes": ["The gradients are for atoms at rest. Vzz is the tensor's principal value of largest size. A coupling is the size of eQVzz/h, for the isotope's tabulated quadrupole moment Q (Stone, IAEA, INDC(NDS)-0833, 2021). A site's number counts its element's sites in the structure's order.", "The gradient at Ni is less sure than the known error says. In our repeats of gradients over 0.3 × 10²¹ V/m² that passed our other checks, our DFT code's and VASP's sizes differed by over a quarter at 17 of 48 sites of Ni and 12 of 44 of Ir, against 4% of all others."], "caution": "Some of these results are doubtful; see the notes after them.", "structure": {"cell": {"a": 8.984, "c": 13.02}, "sites": [["Sr", "6c", 0, 0, 0.3395], ["Ni", "6c", 0, 0, 0.0972], ["Zn", "9d", 0.5, 0, 0.5], ["Zn", "18f", 0.2786, 0, 0], ["Zn", "18h", 0.1632, 0.8368, 0.1783]], "relaxed_in": "r²SCAN", "starting_structure": "a calculated one from the Alexandria database"}, "values": {"sites": {"Sr": {"Vzz_1e21_V_per_m2": -0.19, "asymmetry": 0.0, "isotope": "87Sr", "quadrupole_coupling_size_MHz": 1.4, "highest_NQR_line_MHz": 0.233}, "Ni": {"Vzz_1e21_V_per_m2": -1.61, "asymmetry": 0.0, "isotope": "61Ni", "quadrupole_coupling_size_MHz": 6.29, "highest_NQR_line_MHz": 3.14}, "Zn1": {"Vzz_1e21_V_per_m2": 2.16, "asymmetry": 0.39, "Vzz_axis": "at right angles to c", "isotope": "67Zn", "quadrupole_coupling_size_MHz": 6.39, "highest_NQR_line_MHz": 1.86}, "Zn2": {"Vzz_1e21_V_per_m2": -1.94, "asymmetry": 0.24, "Vzz_axis": "at 39° to its shortest bond (to Zn)", "isotope": "67Zn", "quadrupole_coupling_size_MHz": 5.72, "highest_NQR_line_MHz": 1.7}, "Zn3": {"Vzz_1e21_V_per_m2": 1.26, "asymmetry": 0.16, "Vzz_axis": "at 86° to its shortest bond (to Zn)", "isotope": "67Zn", "quadrupole_coupling_size_MHz": 3.72, "highest_NQR_line_MHz": 1.11}}}, "ground_state": {"method": "r²SCAN", "program": "our DFT code", "energy_above_hull_meV_per_atom": 71, "magnetic_order": "none"}, "notes_on_the_results": {"notes": ["At Sr and Ni, a coarser mesh of k-points may change the gradient by up to a quarter, or by 0.04 × 10²¹ V/m² where it is small."]}, "run_times": {"this_property": ["Our DFT code, r²SCAN single point with electric field gradients, 2 runs (19 atoms): 21 s (400 k-points) and 32 s (720 k-points) on 16 vCPUs (Intel Xeon)."]}}